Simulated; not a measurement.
{"formula": "Ba3Sr2In2", "space_group": "R-3m", "property": "magnetic moments under pressure", "method": {"name": "r²SCAN, from cells of slightly less and more volume with the shape and atoms relaxed, at 0 K", "program": "dft", "known_error": "In our tests of r²SCAN on three strongly magnetic metals, the net moment's fall with pressure was within 12% of the measured one in two of them, but three times too small in YFe₂, and in 29 crystals whose d ln m/d ln V was 1 or more, another meta-GGA found no magnetic order in half, and typically differed by a factor of two in the rest."}, "caution": "The crystal's structure or ground state is in some doubt; see the notes after the results.", "structure": {"cell": {"a": 5.956, "c": 29.505}, "sites": [["Ba", "3a", 0, 0, 0], ["Ba", "6c", 0, 0, 0.1365], ["Sr", "6c", 0, 0, 0.3913], ["In", "6c", 0, 0, 0.2615]], "relaxed_in": "r²SCAN", "starting_structure": "a calculated one from the Alexandria database"}, "values": {"log_moment_slope_with_log_volume": 0.17, "hydrostatic_bulk_modulus_GPa": 18.7}, "ground_state": {"method": "r²SCAN", "program": "dft", "energy_above_hull_meV_per_atom": 28, "magnetic_order": "ferromagnetic"}, "notes_on_the_results": {"notes": ["With 2% less and more volume (steps of 0.02 in ln V), and the shape and atoms relaxed, in the same magnetic order, the pressure changes by +0.39 and −0.36 GPa, which is a bulk modulus of 18.7 GPa. Each 1% of volume changes a by 0.31% and c by 0.39%.", "The integral of the spin density's size, which is 0.13 μB per atom, changes by −0.24% when squeezed and by +0.46% when stretched, so d ln m/d ln V is 0.17. The net moment changes by +0.003 and −0.003 μB per formula unit.", "The remaining notes are on the crystal's structure and ground state.", "DFT often gives a metal weak moments that the real one lacks, so this one's may not be real."]}, "run_times": {"this_property": ["r²SCAN relaxation in a fixed cell, 5 runs (7 atoms, 338 k-points, spin-polarised): from 15 s (1 step) to 30 s (2 steps) on 16 vCPUs, summing to 1.9 min."]}}